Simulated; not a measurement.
{"formula": "Ba2Au2AsP", "space_group": "P-6m2", "property": "Bader charges", "method": {"name": "r²SCAN+rVV10, with Bader's analysis of the density", "program": "our DFT code", "known_error": "In our tests on over 100 crystals, our DFT code's and VASP's mean charges of an element differed by 0.01 e in the median, and by about 0.3 e at most, in perchlorates, where our DFT code's match a calculation with all the electrons."}, "notes": ["Sites are numbered by element in the order of the structure's list, and are given only where an element's atoms differ by 0.05 e or more.", "A Bader charge is not an oxidation state: in a salt it's usually smaller, and in an alloy it also counts how the atoms share the space.", "Our own script averages the atoms' charges, and gives any maximum of the density on a bond between two like atoms of a non-metal or metalloid to those atoms.", "Electrons between the atoms, as in an electride, count as an atom's unless the density has a maximum there.", "The values leave out spin–orbit coupling."], "caution": "The crystal's structure or ground state is in some doubt; see the notes after the results.", "structure": {"cell": {"a": 4.488, "c": 9.024}, "sites": [["Ba", "2g", 0, 0, 0.2458], ["Au", "1c", "1/3", "2/3", 0], ["Au", "1f", "2/3", "1/3", 0.5], ["As", "1d", "1/3", "2/3", 0.5], ["P", "1e", "2/3", "1/3", 0]], "relaxed_in": "r²SCAN+rVV10", "starting_structure": "a calculated one from the Open Quantum Materials Database"}, "values": {"mean_charges_e": {"Ba": 1.37, "Au": -0.59, "As": -0.71, "P": -0.85}, "charges_of_unlike_sites_e": {"Au1": -0.54, "Au2": -0.63}, "mean_basin_volumes_Å3": {"Ba": 25.7, "Au": 26.8, "As": 26.7, "P": 25.7}}, "ground_state": {"method": "r²SCAN+rVV10", "program": "our DFT code", "energy_above_hull_meV_per_atom": 6, "magnetic_order": "none"}, "notes_on_the_results": {"notes": ["The remaining notes are on the crystal's structure and ground state.", "The ground state's bands, in r²SCAN+rVV10, touch or overlap only slightly, and that functional can close a real gap."]}, "run_times": {"this_property": ["Our DFT code, r²SCAN+rVV10 single point with Bader charges (6 atoms, 324 k-points): 21 s on 4 vCPUs (AMD EPYC)."]}}